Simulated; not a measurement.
{"film": "amorphous InGaZnO₄ (cooled at 270 K/ps)", "defect": "two H in an oxygen vacancy", "method": "Plane-wave PAW DFT in VASP 6.6.1, with the potentials In_d, Ga_d_GW, Zn, O and H, at 450 eV, in a periodic amorphous cell of about 72 metal atoms, made self-consistent at the one k-point (¼, ¼, ¼). Each run begins with a rough one in PBEsol, which in a charged cell gives a BRMIX warning, as it starts from neutral atoms. Every run is a single point at a structure that r²SCAN relaxed in our DFT code, in a cell that a learned potential had quenched. A defect's structure is a minimum from a search about one site. It needn't be the lowest there, nor its charge the stable one. The cell has one defect for about 100 O, and a uniform background cancels any charge. Its O are matched to the perfect film's by the least movement, which also names any vacant site, and a distance from the defect is from the nearest of that site and its H. r²SCAN and LAK are meta-GGAs, and HSE06 is a screened hybrid. A quadrupole coupling, as NMR sees it, is C_Q = eQV_zz/h, where V_zz is the largest principal value in size of the electric field gradient at the nucleus, with the atoms at rest and no spin. η is that tensor's asymmetry, from 0 to 1, and near 1 the sign of C_Q means little. Q is 2.85783 for ²H, −25.58 for ¹⁷O, 772 for ¹¹⁵In, 107 for ⁷¹Ga and 122 for ⁶⁷Zn, in mb (Pyykkö, Mol. Phys. 116, 1328, 2018), the last good to 8%. The cores are frozen, so their polarisation is left out. The atoms described are any H, any hydroxyl's O, the nearest metal to any H on metal and, where electrons are trapped, the nearby metal or pair of metals whose spheres gain most s electrons in r²SCAN. Beside an H, those must also match the metals that hold the electrons in our DFT code. If that leaves no O or no metal, the most changed one is added, which is that within 4 Å whose 1s level the defect moves most, up or down. In, Ga and Zn count as bonded to O within 2.65, 2.35 and 2.5 Å, and to H within 2.45, 2.2 and 2.25, and H to O within 1.3.", "film's_making": "The film is modelled by 8 cubic, periodic and stoichiometric cells of 168 atoms, with no surface and no hydrogen of their own. A learned potential cooled each from a melt, at 270 K/ps from 1,900 to 700 K, at no pressure. r²SCAN relaxed the cells to zero pressure, though a cube keeps a shear stress of about 1 GPa, and aged them: it put a vacancy (neutral, and +2) or a proton at each O, or a hydride beside each metal atom, relaxed, undid that and relaxed again, and kept any form that was over 0.04 eV lower with no O–O or metal–metal bond. A wider search can still find lower ones. A sputtered or ALD film isn't made so, and its structure may differ.", "known_errors": "Against PySCF's r²SCAN with all electrons in 11 small molecules, the gradients at In, Ga and Zn were on average 10 to 12% too small with the usual potentials, and 2 to 4% with semicore ones, which free the next s and p shells. With either they were about 4% too small at O, and 3% too large at H. In four cells of amorphous InGaZnO₄, semicore potentials raised In's by 10%, Ga's by 9% and Zn's by 4%. No value here is corrected for that. In five defects' cells with the usual potentials, a cutoff of 600 eV or four k-points moved an element's in r²SCAN by under 1% on average. No larger cell was tried, and no second code has repeated a film.", "lab_check": "Against seven measured couplings of Zn, Ga and O in crystalline oxides and hydroxides, r²SCAN's median miss was 20%, which misses our bar of 15%, LAK's 20% and HSE06's 18%. r²SCAN's were 20 to 26% too small at three Ga, 43% at the one Zn, and up to 17% too large at three O. With semicore potentials, which we tried afterwards, its median miss was 18%. We found none at In or H, or in a film.", "series": "Quadrupole couplings: pairs of H in oxygen vacancies in amorphous InGaZnO₄ (cooled at 270 K/ps)", "cell": {"name": "cell 2, site 133", "atoms_with_no_defect": "In24 Ga24 Zn24 O96", "side_Å": 13.05, "film's_density_g/cm³": 5.75}, "charge": "0", "hydrogen_is": "two H on metals", "metals_about_the_vacant_site_in_the_perfect_film": "InGaZn2", "atoms_within_4_Å_of_the_defect_or_described_below,_by_their_numbers_in_this_cell,_xyz_in_Å": "the vacant site: -0.48 -1.64 0.62; H 167: 0.00 0.00 0.00; H 168: -1.19 -1.95 0.96; Ga 46: -1.76 -2.63 -0.43; In 1: 0.56 0.64 -1.50; Zn 51: -1.33 -0.72 2.31; O 142: 1.30 -2.33 -0.22; O 114: -0.70 1.11 2.05; O 85: -3.20 -1.55 -0.81; O 127: -1.87 -4.44 -0.18; O 77: -3.19 -0.93 2.69; O 140: -1.29 0.18 -2.54; O 138: 1.99 2.13 -0.55; Zn 57: 2.82 -1.10 -0.25; In 11: -1.82 2.35 0.63; O 81: 0.14 -1.07 3.62; O 134: -0.64 2.78 -1.24; Zn 56: 2.13 -3.23 1.19; O 118: -1.06 -3.02 -2.14; In 23: 1.27 0.77 2.79; O 73: 2.83 -0.01 1.46; O 98: 2.43 -0.38 -2.05; Zn 61: 0.02 -3.04 3.90; In 22: -4.35 -0.75 0.86; In 15: 1.02 -2.95 -2.17; O 156: -3.27 0.99 -0.27; Zn 60: -3.70 -2.86 3.22; Ga 42: -3.07 0.29 -2.01; Ga 27: 0.86 3.60 -0.34; O 90: -3.36 -4.57 2.44; O 115: -2.00 -3.23 4.37; O 165: 1.50 -3.82 2.94; O 166: 0.81 1.54 -3.51; Zn 65: 3.63 1.56 0.54", "about_this_form": ["The film doesn't go back once this defect is undone, so its changes include a lasting rearrangement."], "nuclei": [{"nucleus": "²H of atom 167", "is": "an H on metal", "neighbours_(and_how_many_O_each_metal_has)": "In at 1.73 Å (5 O); nearest O at 2.43 and 2.68 Å", "C_Q_MHz": {"r²SCAN": 0.062, "LAK": 0.065, "HSE06": 0.062}, "η": {"r²SCAN": 0.06, "LAK": 0.05, "HSE06": 0.06}}, {"nucleus": "²H of atom 168", "is": "an H on metal", "neighbours_(and_how_many_O_each_metal_has)": "Ga at 1.65 Å (3 O), Zn at 1.83 Å (3 O); nearest O at 2.71 and 2.78 Å", "C_Q_MHz": {"r²SCAN": 0.078, "LAK": 0.081, "HSE06": 0.082}, "η": {"r²SCAN": 0.09, "LAK": 0.09, "HSE06": 0.09}}, {"nucleus": "¹⁷O of atom 73", "is": "the most changed O within 4 Å", "neighbours_(and_how_many_O_each_metal_has)": "Zn at 1.99 Å (4 O), Zn at 2.03 Å (4 O), Ga at 2.09 Å (5 O), In at 2.19 Å (6 O)", "from_the_defect_Å": 3.19, "in_the_perfect_film": "Zn at 1.94 Å (5 O), Zn at 1.99 Å (4 O), In at 2.11 Å (6 O), In at 2.59 Å (6 O)", "moved_from_there_Å": 0.46, "in_the_perfect_film_in_r²SCAN": {"C_Q_MHz": 4.35, "η": 0.39}, "C_Q_MHz": {"r²SCAN": -2.39, "LAK": -2.25, "HSE06": -2.51}, "η": {"r²SCAN": 0.68, "LAK": 0.65, "HSE06": 0.68}}, {"nucleus": "¹¹⁵In of atom 1", "is": "the nearest metal to an H on metal", "neighbours": "O at 2.16, 2.20, 2.21, 2.28 and 2.47 Å; H at 1.73 Å; nearest metal Zn at 2.81 Å", "from_the_defect_Å": 1.73, "in_the_perfect_film": "O at 2.09, 2.15, 2.18, 2.24, 2.26 and 2.59 Å; nearest metal Zn at 2.99 Å", "moved_from_there_Å": 1.24, "in_the_perfect_film_in_r²SCAN": {"C_Q_MHz": -239, "η": 0.94}, "C_Q_MHz": {"r²SCAN": -394, "LAK": -392, "HSE06": -412}, "η": {"r²SCAN": 0.76, "LAK": 0.75, "HSE06": 0.75}}, {"nucleus": "⁷¹Ga of atom 46", "is": "the nearest metal to an H on metal", "neighbours": "O at 1.83, 1.84 and 1.89 Å; H at 1.65 Å; nearest metal Ga at 3.06 Å", "from_the_defect_Å": 1.65, "in_the_perfect_film": "O at 1.79, 1.87, 1.89 and 1.89 Å; nearest metal Zn at 2.79 Å", "moved_from_there_Å": 0.15, "in_the_perfect_film_in_r²SCAN": {"C_Q_MHz": 23.5, "η": 0.92}, "C_Q_MHz": {"r²SCAN": 25.3, "LAK": 25.3, "HSE06": 25.8}, "η": {"r²SCAN": 0.46, "LAK": 0.45, "HSE06": 0.48}}], "other_atoms_within_4_Å": {"columns": "the atom (and its neighbours), its distance from the defect in Å, C_Q in MHz in the perfect film in r²SCAN, the same here in r²SCAN, LAK and HSE06, and η here in r²SCAN", "rows": ["Zn 51 (3 O and 1 H, was 4 O) 1.83 -19.5 -22.1 -22.3 -22.9 0.89", "O 142 (InZn2) 2.09 1.73 -4.75 -4.52 -4.93 0.48", "O 114 (In3Zn) 2.43 2.76 -2.47 -2.32 -2.66 0.89", "O 85 (InGa2Zn, was InGaZn) 2.71 -4.05 3.10 2.93 3.24 0.81", "O 127 (InGa2, was InGa2Zn) 2.82 1.78 4.27 3.86 4.56 0.71", "O 77 (InGaZn2) 2.84 2.81 2.90 2.75 3.03 0.81", "O 140 (In3Ga, was In2Ga) 2.85 4.29 -3.29 -3.16 3.40 0.99", "O 138 (InGaZn2) 2.97 2.87 3.71 3.50 3.88 0.98", "Zn 57 (4 O, was 5 O) 3.04 -21.7 6.1 6.3 6.3 0.25", "In 11 (6 O) 3.04 -134 105 102 110 0.80", "O 81 (InGaZn2) 3.10 3.12 2.49 2.31 2.63 0.65", "O 134 (In3GaZn, was In2GaZn) 3.11 2.40 1.26 1.26 1.29 0.94", "Zn 56 (4 O) 3.12 25.8 -26.8 -27.1 -28.2 0.09", "O 118 (In2Ga, was In2Ga2) 3.14 2.84 4.65 4.40 4.78 0.44", "In 23 (6 O) 3.16 115 -162 -159 -173 0.83", "O 98 (InZn3, was In2Zn2) 3.21 3.20 1.81 1.75 1.88 0.74", "Zn 61 (4 O) 3.36 20.5 25.0 25.4 25.3 0.12", "In 22 (6 O) 3.38 -144 145 144 153 0.83", "In 15 (5 O, was 6 O) 3.43 -270 266 265 278 0.33", "O 156 (In2GaZn) 3.43 2.57 2.93 2.80 3.02 0.75", "Zn 60 (5 O, was 4 O) 3.50 23.2 -26.6 -26.9 -27.9 0.55", "Ga 42 (5 O, was 4 O) 3.69 12.5 11.1 11.4 11.6 0.21", "Ga 27 (4 O) 3.72 19.0 22.0 22.0 23.0 0.37", "O 90 (InGaZn2) 3.72 3.57 3.77 3.48 3.92 0.64", "O 115 (GaZn3, was GaZn2) 3.73 3.52 -3.82 -3.73 -3.94 0.45", "O 165 (Zn4) 3.75 2.89 -2.20 -2.00 -2.30 0.15", "O 166 (In3, was In3Zn) 3.92 -3.35 4.70 4.38 4.96 0.83", "Zn 65 (4 O) 3.99 13.0 -15.2 -15.4 -15.7 0.87"]}, "run_times": ["r²SCAN ground state, with core levels and field gradients, in VASP, 2 runs (168 to 169 atoms): 799 to 1,140 s each on 16 vCPUs (AMD EPYC).", "LAK ground state, with core levels and field gradients, in VASP (169 atoms): 538 s on 16 vCPUs (Intel Xeon).", "HSE06 ground state, with core levels and field gradients, in VASP (169 atoms): 3,335 s on 16 vCPUs (AMD EPYC)."]}